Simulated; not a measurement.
{"film": "CoAl", "face": "CoAl(110)", "precursor": "Co(CO)3(NO)", "co_reactants": ["Al(CH3)2Cl", "H2"], "about": "A calculated cycle of thermal atomic layer deposition (ALD), in growth on one face of the film itself, so it says nothing of nucleation on another material. Its values are calculated, and use a measurement only where they say so. The precursor and the process may never have been tried, and volatility wasn't calculated. * marks an adsorbed species, (g) a gas and (s) a solid. Formulas show which atoms are joined, and no multiple bonds.", "caveat": "In rev-vdW-DF2's tests of this slab with Cl, CO and an adatom, a finer k-mesh than the energies' moved an energy of adsorption by up to 0.02 eV (0.8%), a wider cell (where the site was the same) by 0.006 eV (0.3%), and more held layers by 0.04 eV (1.9%), where the percentages are of those energies' mean size. The clean slab has no moment in rev-vdW-DF2, but r²SCAN+rVV10 has a magnetic state that is 41 meV an atom lower, which isn't used.", "series": ["Thermal ALD on CoAl(110) with Al(CH3)2Cl and then H2, in which the metal's precursor changes", "Thermal ALD on CoAl(110) from Co(CO)3(NO), in which the co-reactant changes", "Thermal ALD from Co(CO)3(NO) and Al(CH3)2Cl and then H2, in which the film or its face changes"], "conditions": "Co(CO)3(NO) at 10 Pa for 2 s, then Al(CH3)2Cl at 100 Pa for 10 s, then H2 at 100 Pa for 10 s, each followed by 5 s in vacuum. Single Al(CH3)2Cl units are in equilibrium with larger molecules, which are taken to land as such units with no barrier.", "method": {"slab": "The slab was cut from the crystal at rev-vdW-DF2's lattice (a = 2.839 Å), and is 6.2 Å thick, with its lowest 50% of atoms held and Al and Co outermost. It's the face that NiAl and RhAl have lowest in rev-vdW-DF2, and its surface energy is 5% above that of CoAl's own lowest, (210), at the middle of the film's range of chemical potentials.", "dft": "Plane-wave PAW DFT in our DFT code. Each adsorbed fragment and each step was calculated alone on a slab about 11 to 14 Å wide. Learned potentials proposed poses and paths, and rev-vdW-DF2 gave the structures and the adsorbates' harmonic vibrations. r²SCAN+rVV10, optB88-vdW and RPBE are single points on those. optB88-vdW is close kin to rev-vdW-DF2, so their agreement shows little. RPBE has no dispersion, and can leave a molecule unbound on those structures, which acts as a false barrier to its landing, so its kinetics means little for bulky precursors. r²SCAN+rVV10 would make this slab a magnet, so for states with a moment it ran without spin, and rev-vdW-DF2's change with spin was added. ", "network": "The steps were listed by rule: the loss of each ligand, the scissions of small fragments, chosen transfers of H and of ligands, and the ways to volatile products. A step outside that list may be faster. A metal complex or silane that any of our cycles doses is taken only in the pose in which it lands, even where a step makes it on the face. Some have a form that is lower by 0.2 to about 2 eV, so such a step can be far too slow. No step here joins C* to C2*, which can matter. The co-reactant by itself runs on all this cycle's steps, which depend on the precursor's ligands, so its own deposit, and whether growth counts as self-limited, can differ greatly between cycles on one face.", "rates": "Harmonic transition-state theory, on the adsorbates' own modes less a saddle's lowest, with those under 50 cm⁻¹ raised to that, and ideal gases with their full entropy. There's no tunnelling, and equivalent paths count once. Diffusion and a molecule's landing in its adsorbed state are assumed to have no barrier. An atom joins or leaves a solid, with no barrier, as a bare adatom. On a flat face a lone one usually lies well above the solid, so the last ligand may leave more easily at a real step or island. A metal atom can also do so with one of the face's O, as at a kink, and in a further run with one halogen. Either can give etching, which may or may not be real. Where DFT's layers of a compound film's own elements, or of Al or Zn, gather into islands, atoms also pass straight between those and the solids, which can speed etching as well as growth, though a step's values are a lone adatom's. Other atoms first have to leave theirs.", "simulation": "Our own mean-field rate equations, with 15 sites a nm² and nothing fitted to measurements, ran from the clean face for up to 100 cycles. Residues can go on building up for thousands, so even a growth that isn't marked as still changing may later fall, or stop. By-products never return, one with a metal, Si or B but no C or H leaves no faster than its vapour pressure in that functional allows (where it isn't also a reactant, and the calculated solids and 100 Pa of O2 can make it up; RPBE's is often many powers of ten above the others', and can give false etching), and the face keeps its structure. In a cycle, residues stay on top and block the face, and a solid that their chemical potentials favour is only noted. The precursor was also run by itself, on the steps that all its cycles on this face share, and once more with its metal's carbides, nitrides, oxides and phosphides free to grow and one atomic layer of the film within reach. Any carbon of its own can also become graphite, with no barrier, in a third such run, and in no other. In those three its own O, and its N except on a nitride, are crowded as its other fragments are. No other solid has a surface of its own, so the model can miss the growth of an oxide that ends a real window. The cycles ended sooner only where they repeated exactly, or were very slow to integrate. Any others are marked as still changing if their deposit varied by over 5% plus 0.005 atoms a nm² in the last 30, unless they swing. A swing's mean can depend on the time steps. The metal and each calculated compound of the film's two elements can grow, with no barrier to nucleation or to mixing, though a bare metal atom reaches a compound only through its pure solid, and one atomic layer of the earlier film can react in each cycle, or in the whole of a reactant's run by itself. Many windows rest on that depth. Bare foreign adatoms that are under 1e-20 a site name no solid, unless the face also holds islands of them, or bare carbon chains.", "crowding": "A fragment's binding weakens as in DFT's layers of it, or of one with the same two or more atoms other than H, and steeply beyond the densest, which a small cell can make too sharp for a large ligand. Any other, and NH3, is raised by the layer's spreading pressure times its van der Waals footprint, and if it's volatile by at most its binding. Any attraction in DFT's layers is left out, unless single atoms gather into islands. A gas with a calculated vapour pressure counts as volatile above 1e-4 Pa, a sharp switch that can itself start or stop the growth. Only this cycle's own layers lend their curves, so another cycle on this face may crowd the same fragment differently. A molecule that may lie on top of the layer takes almost no room, so one that evaporates slowly can pile up past a layer. A metal complex's saddle is raised as its reactants are, and any other by the mean of its two sides. There are no hydrogen bonds between unlike species, so NH3 and H2O are hindered too much. In 5678 of our rev-vdW-DF2 calculations of a fragment or a saddle in a layer of another, made after this rule was chosen, the mean rise was 0.52 eV, and 0.80 eV by this rule, whose mean error was 0.50 eV (77% of the rises' mean size). 40% of those layers were of O, CO, Cl or F, and 75% on pure metals. A full layer can jam, since a step's products need their whole size in it, which can give a false lack of growth. Growth can be very sensitive to those sizes: making one residue 7% smaller cut one cycle's a hundredfold, and giving fragments that differ only in H their own sizes, in place of one, moved some onsets by over 200 K, in several functionals alike. The model also assumes that H crowds only H, that bare metal atoms crowd only each other, that a co-reactant's own O, N, halogen, Si, B, Al or Zn species crowd only each other (but for O beside a halide or oxide precursor), and that all the rest crowd each other. In DFT's layers those groups do crowd each other. The assumption stands in for a real layer's defects and for reactions on top of it, so the groups' amounts can add up to more than a real face holds. One further run has a single group."}, "checks_against_measurements": ["This model missed our pass mark against published processes (70% of each outcome right, and temperatures within 50 K, better than guessing their median and 75% in order). So did an earlier version, whose cases guided its changes. It ran at its own doses, on flat faces, and is fitted to no case, but wasn't built blind to any. Growth counted, self-limited or not, at any temperature that the paper tried, unless one foreign solid stayed favoured. The figures are rev-vdW-DF2's. Its new cases are too few for a pass. Of 6 processes that grew the metal, it grew it in 3, but all of those are just old cases with one more dose. In 6 that grew an oxide or a nitride, it grew no metal, but nothing else either. For 7 precursors, its temperatures of decomposition were a mean 219 K from the published ones (42% of the absolute temperature; +162 K with its sign), or 120 K (23%; +40 K) if their carbon can become graphite, against 85 K for guessing their median. Many of the published ones are only upper bounds, and one is disputed. On the old cases, which are no test of the changes, it grew the metal in 19 of the 24 that did (RPBE in 4, and rev-vdW-DF2 in 2 if every adsorbate crowds every other), and wrongly in 3 of the 11 that didn't. It was off by 78 K (16%; +58 K) in 18 lowest reported temperatures of growth, against 47 K for guessing, and by 267 K (50%; +255 K) in 8 of decomposition, or 126 K (24%; +37 K) with graphite, against 86 K. Temperatures outside 50 to 650 °C count as those ends, and without graphite 9 of the 15 precursors didn't decompose below 650 °C. Most of the processes that grew the metal burn the ligands of Ru, Rh or Ir, and none confirms the model's growth from a chloride, or of a silicide or an aluminide.", "Against the tabulated enthalpies of 26 whole reactions of 12 precursors (halides, carbonyls and RuO₄), for each molecule of precursor, the mean absolute error was 1.57 eV (47% of the mean size) in rev-vdW-DF2, 1.59 (47%) in r²SCAN+rVV10, 1.94 (57%) in optB88-vdW and 1.76 (52%) in RPBE. Every one was too far uphill in every method, so the methods' spread doesn't show this error. VASP repeated three of them in all but RPBE, and was a further 0.05 to 0.36 eV uphill (2% to 13% of the error). In rev-vdW-DF2, 93 differences between them of over 0.3 eV (5.1 on average) were 15% off, and 95% had the right sign. So rev-vdW-DF2 missed our pass mark (0.5 eV and 15%). For 3 that burn two precursors' ligands, the mean absolute error was 5.53 eV (8.9% of the mean size) in rev-vdW-DF2, 4.46 (7.1%) in r²SCAN+rVV10, 5.67 (9.1%) in optB88-vdW and 4.88 (7.8%) in RPBE. So rev-vdW-DF2 missed our pass mark (the same).", "Against 15 barriers of small molecules on Ru, Rh, Ir and NiAl, derived from measurements (three are those of functionals that match molecular beams, one of them RPBE), the mean absolute error was 0.41 eV (46% of the mean size) in rev-vdW-DF2, 0.50 (55%) in r²SCAN+rVV10, 0.35 (39%) in optB88-vdW and 0.16 (18%) in RPBE. On average rev-vdW-DF2 put the 7 from the gas 0.56 eV (77%) too low, the 5 splittings on the surface 0.29 eV (31%) too low and the 3 recombinations 0.28 eV (22%) too high. In rev-vdW-DF2, 29 differences between them of over 0.2 eV (0.87 on average) were 58% off, and 86% had the right sign. So rev-vdW-DF2 missed our pass mark (0.2 eV and 25%, with differences under 50% off and 85% right in sign). RPBE met it. Trends between faces are barely tested. No measured case had a halogen, a precursor or a large ligand, or was on Mo or a silicide.", "Against 9 binding energies of H, O and small molecules on Ru, Rh and Ir, derived from measurements, the mean absolute error was 0.33 eV (29% of the mean size) in rev-vdW-DF2, 0.49 (43%) in r²SCAN+rVV10, 0.33 (29%) in optB88-vdW and 0.29 (25%) in RPBE. In rev-vdW-DF2, all of them were too strong. RPBE's error is mostly that of NH₃ and two alkanes, which it binds too weakly or not at all. In rev-vdW-DF2, 7 differences between them of over 0.2 eV (0.61 on average) were 25% off, and 100% had the right sign. So rev-vdW-DF2 missed our pass mark (0.2 eV and 25%, with differences under 50% off and 85% right in sign). Trends between faces are barely tested. No measured case had a halogen, a precursor or a large ligand, or was on Mo or a compound."], "this_network": {"fragments": 72, "steps": {"with a saddle": 99, "with no saddle on their lowest proposed path": 8, "with an estimated top": 1, "dropped, since a fragment of theirs falls apart by itself": 1}, "layers": 21}, "how_steps_are_given": "Each functional's list is the reaction energy and the barrier (electronic, in eV), and log10 of the rate constant per second at 200, 300 and 400 °C. All are for the bare face, and count from reactants that lie apart, so crowding changes them. A rate is the constant times each reactant's coverage, and a landing's is for one site at its dose's pressure. The bonds and the prefactor are rev-vdW-DF2's, and the prefactor goes with the electronic barrier at 300 °C. The lists of fastest steps rank only scissions, chosen transfers and desorption, and not additions or most other reverse steps, which may be faster.", "cycle": {"simulation": "rev-vdW-DF2's at 300 °C", "outcome": "self-limited growth, with solid AlN favoured", "its last cycle's balance for each Co atom, to two figures, without traces but with side reactions, which an endless supply of gas can make huge": "Co(CO)3(NO)(g) + 1.5 Al(CH3)2Cl(g) → CoAl(s) + 0.5 AlCl3(g) + 0.35 C2H4(g) + 0.64 C2H2(g) + 0.055 HCN(g) + 4 CO(g) + 2.2 H2(g) + 0.16 N2(g) + 0.62 NH3(g)", "route": "One closed route along that cycle's net flows, for one unit of CoAl. Others run beside it, so its net reaction needn't be the balance. On balance this route takes up no H2.", "net": {"reaction": "Co(CO)3(NO)(g) + 3/2 Al(CH3)2Cl(g) → CoAl(s) + 1/2 AlCl3(g) + C2H2(g) + 4 CO(g) + 2 H2(g) + NH3(g)", "electronic energy, and free energy at 200, 300 and 400 °C with each gas at 1 bar, in eV": {"rev-vdW-DF2": [3.98, -0.05, -0.78, -1.5], "r²SCAN+rVV10": [4.17, 0.14, -0.58, -1.3], "optB88-vdW": [3.96, -0.07, -0.79, -1.51], "RPBE": [3.75, -0.28, -1.01, -1.73]}, "by_other_methods": {"about": "Enthalpy at 298 K, partly from measurement. The gases and the solid's free atoms are in each method, in Gaussians, with rev-vdW-DF2's vibrations. The atoms condense by their elements' measured enthalpies of sublimation (CRC Handbook, 2000), and a compound forms from its elements in rev-vdW-DF2. It has no spin–orbit coupling, whose lowering of a heavy atom would put deposition further downhill. No rate or simulation uses it. Against the tabulated enthalpies of 12 reductions of gaseous halides and oxides by H₂, the mean absolute error was 0.46 eV (20% of the mean size) in ωB97M-V, 0.55 (23%) in ωB97M(2) and 0.35 (15%) in CCSD(T). So ωB97M-V missed our pass mark (0.5 eV and 15%). On the 26 reactions by which the slabs' methods were checked, the mean absolute error was 0.72 eV (21% of the mean size) in ωB97M-V, 0.85 (25%) in ωB97M(2) and 0.32 (9.4%) in CCSD(T). On the 3 that burn ligands, the mean absolute error was 1.68 eV (2.7% of the mean size) in ωB97M-V, 1.68 (2.7%) in ωB97M(2) and 0.32 (2.1%) in CCSD(T) (on the 1 that gave a value). No scored case had Rh or Ir. The double hybrid ωB97M(2) can break down on Ni and Co complexes: it gives 4.0 eV for Ni(CO)4 → Ni + 4 CO, over twice CCSD(T)'s 1.9. No scored case had Co.", "enthalpy_at_25_°C_eV": {"ωB97M(2)": 3.94}}}, "doses": [{"dose": "Co(CO)3(NO)", "sum": "Co(CO)3(NO)(g) + Al* → CoAl(s) + 3 CO(g) + N* + O*", "steps": [{"step": "Co(CO)3(NO)(g) → Co(CO)3(NO)*", "rev-vdW-DF2": [-2.85, 0.0, 3.8, 3.7, 3.7], "r²SCAN+rVV10": [-3.2, 0.0, 3.8, 3.7, 3.7], "optB88-vdW": [-2.87, 0.0, 3.8, 3.7, 3.7], "RPBE": [-1.1, 0.0, 3.8, 3.7, 3.7]}, {"step": "Co(CO)3(NO)* → Co(CO)3* + NO*", "note": "Its lowest proposed path had no saddle. Any further barrier is the height of a pose on that path over the lowest one.", "rev-vdW-DF2": [-0.86, 0.12, 11.9, 12.2, 12.4], "r²SCAN+rVV10": [-0.86, 0.08, 12.3, 12.5, 12.7], "optB88-vdW": [-0.71, 0.14, 11.6, 12.0, 12.2], "RPBE": [-1.07, 0.07, 12.4, 12.6, 12.8], "log10_prefactor": 13.2}, {"step": "Co(CO)3* → Co(CO)2* + CO*", "rev-vdW-DF2": [-0.7, 0.38, 9.4, 10.1, 10.5], "r²SCAN+rVV10": [9.5, 10.1, 10.6], "optB88-vdW": [-0.62, 9.5, 10.2, 10.6], "RPBE": [-0.7, 0.24, 10.9, 11.3, 11.6], "bonds_at_the_saddle": "Co–O 2.69 Å", "log10_prefactor": 13.4}, {"step": "Co(CO)2* → Co(CO)* + CO*", "rev-vdW-DF2": [0.57, 7.1, 8.1, 8.9], "r²SCAN+rVV10": [0.49, 7.9, 8.8, 9.4], "optB88-vdW": [0.09, 0.56, 7.2, 8.2, 8.9], "RPBE": [-0.08, 0.57, 7.0, 8.1, 8.8], "bonds_at_the_saddle": "Co–C 2.86 Å", "log10_prefactor": 13.1}, {"step": "Co(CO)* → Co* + CO*", "rev-vdW-DF2": [-0.53, 0.06, 11.8, 11.9, 12.0], "r²SCAN+rVV10": [-0.5, 0.07, 11.7, 11.8, 11.9], "optB88-vdW": [-0.53, 0.06, 11.8, 11.9, 12.0], "RPBE": [-0.6, 0.1, 11.4, 11.6, 11.7], "bonds_at_the_saddle": "Co–C 2.19 Å", "log10_prefactor": 12.5}, {"step": "NO* → N* + O*", "rev-vdW-DF2": [-2.22, 0.33, 9.3, 9.9, 10.3], "r²SCAN+rVV10": [-2.55, 0.27, 10.0, 10.4, 10.7], "optB88-vdW": [-2.38, 0.23, 10.3, 10.7, 11.0], "RPBE": [-1.73, 0.59, 6.5, 7.6, 8.3], "bonds_at_the_saddle": "N–O 1.68 Å", "log10_prefactor": 12.8}, {"step": "CO* → CO(g)", "times": "3", "rev-vdW-DF2": [2.3, 2.3, -7.9, -3.8, -0.9], "r²SCAN+rVV10": [2.53, 2.53, -10.3, -5.8, -2.6], "optB88-vdW": [2.23, 2.23, -7.1, -3.2, -0.4], "RPBE": [1.9, 1.9, -3.6, -0.3, 2.1], "log10_prefactor": 16.4}, {"step": "Co* → Co(s)", "note": "r²SCAN+rVV10's energy is left out, since the adatom's borrowed change with spin wouldn't cancel against the solid's own. That functional's simulation still uses it.", "reaction_energy_eV": {"rev-vdW-DF2": -0.96, "optB88-vdW": -0.91, "RPBE": -0.7}}, {"step": "Co(s) + Al* → CoAl(s)", "reaction_energy_eV": {"rev-vdW-DF2": -0.65, "r²SCAN+rVV10": -0.53, "optB88-vdW": -0.62, "RPBE": -0.77}}]}, {"dose": "Al(CH3)2Cl", "sum": "3/2 Al(CH3)2Cl(g) + O* → 1/2 AlCl3(g) + Al* + C2H2(g) + CO(g) + 7/2 H2(g)", "steps": [{"step": "Al(CH3)2Cl(g) → Al(CH3)2Cl*", "times": "3/2", "rev-vdW-DF2": [-1.55, 0.0, 4.7, 4.9, 4.8], "r²SCAN+rVV10": [-1.72, 0.0, 4.0, 4.8, 4.8], "optB88-vdW": [-1.54, 0.0, 4.5, 4.9, 4.8], "RPBE": [-0.54, 0.0, 4.9, 4.9, 4.4]}, {"step": "Al(CH3)2Cl* → Al(CH3)Cl* + CH3*", "times": "3/2", "rev-vdW-DF2": [-0.6, 9.9, 10.2, 10.5], "r²SCAN+rVV10": [0.09, 11.2, 11.3, 11.4], "optB88-vdW": [-0.47, 0.26, 9.4, 9.8, 10.1], "RPBE": [-0.5, 0.33, 8.6, 9.2, 9.6], "bonds_at_the_saddle": "Al–C 2.27 Å", "log10_prefactor": 12.1}, {"step": "Al(CH3)Cl* → AlCl* + CH3*", "times": "3/2", "rev-vdW-DF2": [-0.28, 0.31, 8.3, 8.8, 9.2], "r²SCAN+rVV10": [0.29, 8.5, 9.0, 9.3], "optB88-vdW": [-0.17, 0.36, 7.7, 8.4, 8.8], "RPBE": [-0.16, 7.6, 8.3, 8.7], "bonds_at_the_saddle": "Al–C 2.29 Å", "log10_prefactor": 11.5}, {"step": "AlCl* → Al* + Cl*", "rev-vdW-DF2": [0.5, 0.98, 2.1, 3.9, 5.1], "r²SCAN+rVV10": [0.5, 1.08, 0.9, 2.9, 4.3], "optB88-vdW": [0.57, 1.0, 1.8, 3.7, 5.0], "RPBE": [0.92, 1.28, -1.2, 1.2, 2.8], "bonds_at_the_saddle": "Al–Cl 2.60 Å", "log10_prefactor": 12.4}, {"step": "AlCl* + Cl* → AlCl2*", "times": "1/2", "rev-vdW-DF2": [0.33, 0.52, 7.3, 8.3, 9.0], "r²SCAN+rVV10": [0.38, 0.6, 6.4, 7.6, 8.3], "optB88-vdW": [0.27, 0.48, 7.8, 8.7, 9.3], "RPBE": [0.45, 8.1, 8.9, 9.5], "bonds_at_the_saddle": "Al–Cl 2.54 Å", "log10_prefactor": 12.9}, {"step": "AlCl2* + Cl* → AlCl3*, with no saddle by assumption", "times": "1/2", "note": "Many starts of AlCl3* fell apart as they relaxed on the learned potential PET-MAD, so the simulation lets it split and rejoin with no saddle, beside any path that has one. DFT didn't test that.", "reaction_energy_eV": {"rev-vdW-DF2": 0.4, "r²SCAN+rVV10": 0.63, "optB88-vdW": 0.3, "RPBE": 0.29}}, {"step": "AlCl3* → AlCl3(g)", "times": "1/2", "rev-vdW-DF2": [1.95, 1.95, -3.9, -0.4, 2.0], "r²SCAN+rVV10": [2.07, 2.07, -5.1, -1.5, 1.1], "optB88-vdW": [1.96, 1.96, -4.0, -0.5, 1.9], "RPBE": [0.97, 0.97, 6.6, 8.2, 9.3], "log10_prefactor": 16.7}, {"step": "CH3* → CH2* + H*", "times": "3", "rev-vdW-DF2": [-0.11, 0.39, 9.9, 10.5, 10.9], "r²SCAN+rVV10": [-0.19, 0.43, 9.5, 10.2, 10.6], "optB88-vdW": [-0.01, 0.43, 9.4, 10.1, 10.6], "RPBE": [-0.02, 0.44, 9.4, 10.1, 10.5], "bonds_at_the_saddle": "C–H 1.72 Å", "log10_prefactor": 13.9}, {"step": "CH2* → CH* + H*", "times": "3", "rev-vdW-DF2": [-0.65, 0.05, 12.9, 12.9, 12.9], "r²SCAN+rVV10": [-0.65, 0.06, 12.8, 12.8, 12.9], "optB88-vdW": [-0.65, 0.06, 12.7, 12.8, 12.8], "RPBE": [-0.62, 0.06, 12.8, 12.8, 12.9], "bonds_at_the_saddle": "C–H 1.50 Å", "log10_prefactor": 13.3}, {"step": "CH* → C* + H*", "times": "2", "rev-vdW-DF2": [-0.14, 0.9, 4.3, 5.9, 6.9], "r²SCAN+rVV10": [-0.25, 4.9, 6.3, 7.3], "optB88-vdW": [-0.1, 0.95, 3.8, 5.4, 6.6], "RPBE": [0.11, 1.14, 1.8, 3.8, 5.2], "bonds_at_the_saddle": "C–H 1.53 Å", "log10_prefactor": 13.8}, {"step": "CH* + O* → HCO*", "rev-vdW-DF2": [0.74, 1.21, 0.0, 2.2, 3.8], "r²SCAN+rVV10": [0.81, 1.32, -1.2, 1.3, 3.0], "optB88-vdW": [0.81, 1.26, -0.6, 1.8, 3.4], "RPBE": [0.67, 1.21, 0.0, 2.3, 3.8], "bonds_at_the_saddle": "C–O 1.72 Å", "log10_prefactor": 12.9}, {"step": "HCO* → CO* + H*", "rev-vdW-DF2": [-1.13, 0.62, 7.3, 8.4, 9.1], "r²SCAN+rVV10": [-1.18, 0.78, 5.6, 6.9, 7.9], "optB88-vdW": [-1.1, 0.62, 7.3, 8.3, 9.1], "RPBE": [-1.38, 0.56, 7.9, 8.9, 9.5], "bonds_at_the_saddle": "C–H 1.15 Å", "log10_prefactor": 13.8}, {"step": "CO* → CO(g)", "values": "as above"}, {"step": "2 C* → C2*", "rev-vdW-DF2": [0.5, 1.68, -4.3, -1.2, 1.0], "r²SCAN+rVV10": [0.77, 1.94, -7.0, -3.5, -1.0], "optB88-vdW": [0.38, 1.67, -4.2, -1.1, 1.1], "RPBE": [0.2, 1.73, -4.9, -1.7, 0.6], "bonds_at_the_saddle": "C–C 2.00 Å", "log10_prefactor": 13.6}, {"step": "C2* + H* → CHC*", "rev-vdW-DF2": [-0.28, 1.02, 2.3, 4.2, 5.5], "r²SCAN+rVV10": [-0.32, 1.02, 2.3, 4.2, 5.5], "optB88-vdW": [-0.27, 1.06, 1.8, 3.8, 5.2], "RPBE": [-0.35, 0.99, 2.5, 4.4, 5.7], "bonds_at_the_saddle": "C–H 1.62 Å", "log10_prefactor": 13.1}, {"step": "CHC* + H* → C2H2*", "rev-vdW-DF2": [-0.25, 0.92, 3.8, 5.5, 6.8], "r²SCAN+rVV10": [-0.3, 0.96, 3.4, 5.2, 6.5], "optB88-vdW": [-0.25, 0.95, 3.4, 5.2, 6.5], "RPBE": [-0.32, 4.5, 6.1, 7.3], "bonds_at_the_saddle": "C–H 1.58 Å", "log10_prefactor": 13.6}, {"step": "C2H2* → C2H2(g)", "rev-vdW-DF2": [3.06, 3.06, -15.0, -9.4, -5.5], "r²SCAN+rVV10": [3.48, 3.48, -19.4, -13.1, -8.6], "optB88-vdW": [2.9, 2.9, -13.3, -8.0, -4.3], "RPBE": [2.31, 2.31, -7.0, -2.8, 0.1], "log10_prefactor": 17.5}, {"step": "2 H* → H2*, with no saddle by assumption", "times": "7/2", "note": "Many starts of H2* fell apart as they relaxed on the learned potential PET-MAD, so the simulation lets it split and rejoin with no saddle, beside any path that has one. DFT didn't test that.", "reaction_energy_eV": {"rev-vdW-DF2": 1.43, "r²SCAN+rVV10": 1.67, "optB88-vdW": 1.3, "RPBE": 1.2}}, {"step": "H2* → H2(g)", "times": "7/2", "rev-vdW-DF2": [0.04, 0.04, 11.6, 11.5, 11.4], "r²SCAN+rVV10": [0.04, 0.04, 11.7, 11.6, 11.5], "optB88-vdW": [0.05, 0.05, 11.5, 11.4, 11.3], "RPBE": [0.0, 0.0, 12.1, 11.9, 11.8], "log10_prefactor": 11.9}]}, {"dose": "H2", "sum": "3/2 H2(g) + N* → NH3(g)", "steps": [{"step": "H2(g) → H2*", "times": "3/2", "rev-vdW-DF2": [-0.04, 0.0, 5.8, 5.7, 5.7], "r²SCAN+rVV10": [-0.04, 0.0, 5.8, 5.7, 5.7], "optB88-vdW": [-0.05, 0.0, 5.8, 5.7, 5.7], "RPBE": [0.0, 0.0, 5.8, 5.7, 5.7]}, {"step": "H2* → 2 H*, with no saddle by assumption", "times": "3/2", "note": "Many starts of H2* fell apart as they relaxed on the learned potential PET-MAD, so the simulation lets it split and rejoin with no saddle, beside any path that has one. DFT didn't test that.", "reaction_energy_eV": {"rev-vdW-DF2": -1.43, "r²SCAN+rVV10": -1.67, "optB88-vdW": -1.3, "RPBE": -1.2}}, {"step": "H* + N* → NH*", "rev-vdW-DF2": [1.57, -3.1, -0.2, 1.8], "r²SCAN+rVV10": [0.3, 1.77, -5.3, -2.0, 0.3], "optB88-vdW": [0.12, 1.55, -2.9, -0.1, 2.0], "RPBE": [0.02, 1.44, -1.8, 0.9, 2.8], "bonds_at_the_saddle": "N–H 1.56 Å", "log10_prefactor": 13.6}, {"step": "NH* + H* → NH2*", "rev-vdW-DF2": [0.62, 1.12, 1.2, 3.3, 4.8], "r²SCAN+rVV10": [0.66, 1.16, 0.7, 2.9, 4.5], "optB88-vdW": [0.57, 1.14, 1.0, 3.1, 4.7], "RPBE": [0.46, 1.11, 1.3, 3.4, 4.9], "bonds_at_the_saddle": "N–H 1.41 Å", "log10_prefactor": 13.2}, {"step": "NH2* + H* → NH3*", "rev-vdW-DF2": [0.41, 1.33, -1.2, 1.3, 3.1], "r²SCAN+rVV10": [0.46, 1.41, -2.0, 0.6, 2.5], "optB88-vdW": [0.42, 1.37, -1.6, 1.0, 2.8], "RPBE": [1.29, -0.8, 1.6, 3.4], "bonds_at_the_saddle": "N–H 1.37 Å", "log10_prefactor": 13.0}, {"step": "NH3* → NH3(g)", "rev-vdW-DF2": [0.95, 0.95, 6.5, 8.0, 9.1], "r²SCAN+rVV10": [1.13, 1.13, 4.6, 6.5, 7.7], "optB88-vdW": [0.92, 0.92, 6.8, 8.3, 9.3], "RPBE": [0.49, 0.49, 11.3, 12.0, 12.5], "log10_prefactor": 16.3}]}]}, "competing_reactions": {"fastest_steps_of_each_reactant_and_ligand": {"Co(CO)3(NO)*": [{"step": "Co(CO)3(NO)* → Co(CO)3* + NO*", "values": "as above"}, {"step": "Co(CO)3(NO)* → Co(CO)2(NO)* + CO*", "rev-vdW-DF2": [-1.44, 10.3, 10.6, 10.8], "r²SCAN+rVV10": [-1.58, 0.08, 11.1, 11.3, 11.4], "optB88-vdW": [-1.28, 9.6, 10.0, 10.3], "RPBE": [-1.84, 0.0, 11.9, 11.9, 11.9], "bonds_at_the_saddle": "Co–C 1.95 Å", "log10_prefactor": 12.0}, {"step": "Co(CO)3(NO)* → Co(CO)3(NO)(g)", "rev-vdW-DF2": [2.85, 2.85, -11.6, -6.4, -2.8], "r²SCAN+rVV10": [3.2, 3.2, -15.4, -9.5, -5.4], "optB88-vdW": [2.87, 2.87, -11.9, -6.6, -3.0], "RPBE": [1.1, 1.1, 7.0, 9.0, 10.3], "log10_prefactor": 18.6}], "Al(CH3)2Cl*": [{"step": "Al(CH3)2Cl* → Al(CH3)2* + Cl*", "note": "Its lowest proposed path had no saddle. Any further barrier is the height of a pose on that path over the lowest one.", "rev-vdW-DF2": [-0.2, 0.0, 13.0, 13.1, 13.1], "r²SCAN+rVV10": [-0.26, 0.0, 13.0, 13.1, 13.1], "optB88-vdW": [-0.14, 0.0, 13.0, 13.1, 13.1], "RPBE": [-0.19, 0.0, 13.0, 13.1, 13.1], "log10_prefactor": 13.1}, {"step": "Al(CH3)2Cl* → Al(CH3)Cl* + CH3*", "values": "as above"}, {"step": "Al(CH3)2Cl* → Al(CH3)2Cl(g)", "rev-vdW-DF2": [1.55, 1.55, 1.4, 4.2, 6.0], "r²SCAN+rVV10": [1.72, 1.72, -0.3, 2.7, 4.8], "optB88-vdW": [1.54, 1.54, 1.6, 4.3, 6.1], "RPBE": [0.54, 0.54, 12.2, 13.1, 13.1], "log10_prefactor": 17.8}], "H2*": [{"step": "H2* → H2(g)", "values": "as above"}, {"step": "H2* → 2 H*", "rev-vdW-DF2": [-1.43, 0.07, 10.5, 10.5, 10.6], "r²SCAN+rVV10": [-1.67, 0.01, 11.1, 11.1, 11.1], "optB88-vdW": [-1.3, 0.08, 10.3, 10.4, 10.5], "RPBE": [-1.2, 9.6, 9.8, 10.0], "bonds_at_the_saddle": "H–H 0.76 Å", "log10_prefactor": 11.1}], "CO*": [{"step": "CO* → CO(g)", "values": "as above"}, {"step": "CO* → C* + O*", "rev-vdW-DF2": [0.25, 1.95, -8.1, -4.6, -2.2], "r²SCAN+rVV10": [0.12, 2.02, -9.0, -5.3, -2.8], "optB88-vdW": [0.19, 1.94, -8.1, -4.6, -2.2], "RPBE": [0.82, 2.34, -12.3, -8.1, -5.1], "bonds_at_the_saddle": "C–O 1.75 Å", "log10_prefactor": 12.5}], "NO*": [{"step": "NO* → N* + O*", "values": "as above"}, {"step": "NO* → NO(g)", "rev-vdW-DF2": [2.72, 2.72, -11.8, -6.9, -3.4], "r²SCAN+rVV10": [2.72, 2.72, -11.8, -6.9, -3.4], "optB88-vdW": [2.62, 2.62, -10.8, -6.0, -2.7], "RPBE": [2.07, 2.07, -4.8, -1.2, 1.4], "log10_prefactor": 17.0}], "CH3*": [{"step": "CH3* → CH2* + H*", "values": "as above"}, {"step": "CH3* → CH3(g)", "rev-vdW-DF2": [2.3, 2.3, -7.2, -3.0, -0.2], "r²SCAN+rVV10": [2.32, 2.32, -7.3, -3.2, -0.3], "optB88-vdW": [2.18, 2.18, -5.8, -1.9, 0.8], "RPBE": [1.69, 1.69, -0.7, 2.3, 4.4], "log10_prefactor": 17.2}]}, "the_precursor_alone": {"about": "One dose and purge of the precursor on the clean face at 400 °C, in rev-vdW-DF2's simulation.", "gases_given_off_less_taken_up_per_nm2": {"CO(g)": 24, "Co(CO)3(NO)(g)": -7.9, "N2(g)": 1.8, "NO(g)": 0.056}, "left_on_each_nm2": {"O*": 7.9, "N*": 4.3, "Co*": 0.3}, "one_of_its_routes": "Co(CO)3(NO)(g) → Co(s) + 3 CO(g) + N* + O*", "steps": [{"step": "Co(CO)3(NO)(g) → Co(CO)3(NO)*", "values": "as above"}, {"step": "Co(CO)3(NO)* → Co(CO)3* + NO*", "values": "as above"}, {"step": "Co(CO)3* → Co(CO)2* + CO*", "values": "as above"}, {"step": "Co(CO)2* → Co(CO)* + CO*", "values": "as above"}, {"step": "Co(CO)* → Co* + CO*", "values": "as above"}, {"step": "NO* → N* + O*", "values": "as above"}, {"step": "CO* → CO(g)", "times": "3", "values": "as above"}, {"step": "Co* → Co(s)", "values": "as above"}]}, "by_thermodynamics": {"about": "Each reactant's most favourable overall reaction by itself or with the film, whatever its rate, among the calculated solids and this network's gases, by rev-vdW-DF2's free energy at 300 °C.", "Co(CO)3(NO)": {"reaction": "11/3 CoAl(s) + Co(CO)3(NO)(g) → 4/3 Al2O3(s) + AlN(s) + 14/3 Co(s) + 3 C(s)", "electronic energy, and free energy at 200, 300 and 400 °C with each gas at 1 bar, in eV": {"rev-vdW-DF2": [-15.16, -13.4, -13.04, -12.68], "r²SCAN+rVV10": [-17.53, -15.76, -15.41, -15.05], "optB88-vdW": [-16.1, -14.33, -13.97, -13.61], "RPBE": [-11.39, -9.62, -9.27, -8.91]}, "agreement": "The functionals agree on the sign at 300 °C, where they differ by up to 6.14 eV, or 48% of its mean size."}, "Al(CH3)2Cl": {"reaction": "Al(CH3)2Cl(g) → 1/6 Al4C3(s) + 1/3 AlCl3(s) + 3/2 CH4(g)", "electronic energy, and free energy at 200, 300 and 400 °C with each gas at 1 bar, in eV": {"rev-vdW-DF2": [-1.28, -1.12, -1.09, -1.06], "r²SCAN+rVV10": [-1.42, -1.27, -1.24, -1.2], "optB88-vdW": [-1.3, -1.15, -1.12, -1.08], "RPBE": [-0.7, -0.54, -0.51, -0.48]}, "agreement": "The functionals agree on the sign at 300 °C, where they differ by up to 0.73 eV, or 74% of its mean size."}, "H2": "none"}, "decomposition_in_the_gas": {"method": "Single points in Gaussian bases in our DFT code, on PBE0-D3(BJ) structures, for the single steps that a search with the learned potential OrbMol-v2 found likeliest. Saddles have transition-state theory's rates, and bonds that break without one a ceiling, from rejoining at every collision. The rates are for 10 Pa of the vapour in 100 Pa of N2, and are forward ones alone, so less is lost where the products rejoin. Surfaces, chains and routes of several steps aren't counted, and can be far faster. Against 5 measured rates of silanes' and aluminium alkyls' eliminations at high pressure, the rates were off by a mean factor of 18.1 in ωB97M-V, 19.8 in PBE0-D3(BJ) and 86.0 in r²SCAN-D4. As free-energy barriers, in ωB97M-V, 8 differences between them of over 0.2 eV (0.68 on average) were 29% off, and 100% had the right sign. So ωB97M-V missed our pass mark (tenfold, with differences under 50% off and 85% right in sign). No transition metal's rate was checked, nor the slowing at low pressure. These rates aren't in the simulation.", "Co(CO)3(NO)": {"fastest_at_400_°C": "Co(CO)3(NO) → Co(CO)2(NO) + CO", "doubts": ["Some of these results are doubtful; see the notes after them."], "log10 of a ceiling on the calculated channels' forward rate per second at 200, 300 and 400 °C": {"ωB97M-V": [3.1, 4.5, 5.4], "PBE0-D3(BJ)": [1.3, 3.2, 4.4], "r²SCAN-D4": [-2.5, 0.6, 2.5], "ωB97M(2)": [-10.8, -5.6, -2.1]}, "notes_on_the_results": {"doubts": ["The energy of Co(CO)3(NO) → Co(CO)2(NO) + CO by ωB97M(2) lies 78 kJ/mol outside the other functionals' 125 to 198 (all electronic). Either side may be wrong.", "CCSD(T)'s energy of Co(CO)3(NO) → Co(CO)2(NO) + CO isn't given, as its restricted orbitals can't hold opposed spins."]}}, "Al(CH3)2Cl": {"fastest_at_400_°C": "Al(CH3)2Cl → Al(CH3)Cl + CH3", "doubts": ["Some of these results are doubtful; see the notes after them."], "log10 of a ceiling on the calculated channels' forward rate per second at 200, 300 and 400 °C": {"ωB97M-V": [-21.8, -14.8, -9.9], "PBE0-D3(BJ)": [-19.4, -12.7, -8.2], "r²SCAN-D4": [-18.0, -11.5, -7.2], "ωB97M(2)": [-21.3, -14.4, -9.6], "CCSD(T)": [-20.6, -13.8, -9.1]}, "notes_on_the_results": {"doubts": ["The splitting of Al2(CH3)4Cl2 isn't counted as decomposition. In ωB97M-V, 0.942% of the formula units in 10 Pa are single Al(CH3)2Cl at 100 °C, and 100% at 400 °C. The total lacks their reactions with each other, and the oligomers' own channels."]}}, "H2": {"fastest_at_400_°C": "H2 → 2 H", "log10 of a ceiling on the calculated channels' forward rate per second at 200, 300 and 400 °C": {"ωB97M-V": [-39.8, -31.6, -25.8], "PBE0-D3(BJ)": [-38.0, -30.1, -24.5], "r²SCAN-D4": [-39.4, -31.3, -25.6], "ωB97M(2)": [-39.8, -31.6, -25.8], "CCSD(T)": [-40.2, -31.9, -26.1]}}}}, "simulated_growth": {"about": "Simulated every 25 °C. Growth is the metal's atoms a nm² in the last cycle, and counts from 0.15. It's unlimited, as in chemical vapour deposition, if it's over 30 or if a dose of the precursor by itself still deposits over a quarter as much after 200 to 1,900 s of it, on the shared steps, which lack any traps or routes that this cycle's add. That deposit may then still be changing, by tenfold or more. What one reactant deposits otherwise is named at about that share, and etching is a net loss of the metal. Such rates assume an endless supply of gas. Self-limited growth needn't be saturated, since the cycle may clear the residues that stop a reactant by itself. A window is where growth is self-limited, the metal's share of the deposit is within 9 at.% of the film's, the precursor doesn't go on depositing with its residues, and no foreign solid is named. One is named only if it's favoured at the end of every dose (in unlimited growth, of the precursor's), among the elements and the incomplete set of compounds, nearly all binary, that were calculated. The face also has to hold over one atom a nm² of each of its foreign elements, even if only in whole ligands, so a solid may be favoured within a window too. Of several, the one that gains most for each of its atoms is named, though another may be more stable. Where the cycles swing, and no solid passes that test in all of them, one that passes it in over half of them is named. Here the precursor by itself gets up to 2,900 s, which end in up to 600 doses of 2 s. All four functionals put every checked deposition from a halide, a carbonyl or RuO4 too far uphill, by about half of its enthalpy's mean size, so a lack of growth, or etching, may be false even where they agree.", "doubt": "Any metal from the precursor by itself grows at this compound face's rates, though it would soon cover the face, so such growth may be false. The precursor's carbon has no sink in the model's main runs, so any that stays shuts the face, and limits the growth by assumption. A lack of deposition by the precursor alone, or a window's upper end, is therefore no sign that it's stable. In the other limit, if its carbon can also become graphite with no barrier, which may be too easy, the precursor alone still stops up to 650 °C in rev-vdW-DF2. Other residues, or fragments that don't reach bare C, can still shut the face, so that is no sign of stability either. At 275 °C in optB88-vdW the cycles don't settle, but swing, and their mean is given. Such swings need the model's uniform layer, and may not be real. Near or below the simulated amounts of N*, DFT's layers rebuild the face or react, so their saturation is unsure, and a real face may go on reacting.", "rev-vdW-DF2": {"outcomes": {"50 to 175 °C": "no growth of CoAl, with solid AlN favoured", "200 to 400 °C": "self-limited growth, with solid AlN favoured", "425 to 625 °C": "self-limited growth", "650 °C": "self-limited growth, off the film's composition"}, "°C": [100, 150, 200, 250, 300, 350, 400], "Co in a cycle": [0, 0, 0.32, 0.58, 1.6, 3.5, 7.2], "Al in a cycle": [0, 0, 0.32, 0.58, 1.6, 3.5, 7.3], "Co from the precursor alone, with no sink for its carbon": [0, 0, 0, 0, 0, 0, 0], "Co from the precursor alone, if its residues can form solids, and its carbon graphite, with no barrier": [0, 0, 0, 0, 0, 0, 0], "still_changing_in_the_last_cycle": "50 and 150 °C", "C left in broken ligands by its first dose": [0, 0, 0, 0, 0, 0, 0], "at_175_°C_where_the_cycles_give_no_growth": {"left_on_each_nm2": {"NH*": 9.3, "H*": 4.4, "Al*": 3.8, "AlCl*": 3.7}, "most_limiting_step": "H* + N* → NH*, in the dose and purge of H2. Its barrier on the bare face is 1.57 eV. Made ten times faster both ways, it raises the growth a few cycles later from 0.025 to 0.21, the most of 26 tried that pile up no residue. Over the last 20 of 200 more cycles the mean growth is 0.22 with that haste, and 0.025 without."}}, "r²SCAN+rVV10": {"outcomes": {"50 to 150 °C": "no growth of CoAl, with solid AlN favoured", "175 °C": "no growth of CoAl, with solid Al2O3 favoured", "200 to 225 °C": "no growth of CoAl, with solid AlN favoured", "250 to 450 °C": "self-limited growth, with solid AlN favoured", "475 to 600 °C": "self-limited growth", "625 °C": "self-limited growth, off the film's composition", "650 °C": "self-limited growth, off the film's composition; a dose converts or removes nearly all of the main solid within reach, so the amounts may depend on that assumed depth"}, "°C": [100, 150, 200, 250, 300, 350, 400], "Co in a cycle": [0.0074, 0, 0.059, 3.0, 5.9], "Al in a cycle": [0, 0, 0.034, 3.0, 6.0], "Co from the precursor alone, with no sink for its carbon": [0, 0, 0, 0, 0.008, 0.011, 0], "Co from the precursor alone, if its residues can form solids, and its carbon graphite, with no barrier": [0, 0, 0, 0, 0, 0, 0], "still_changing_in_the_last_cycle": "75 °C", "earlier_cycles_that_did_grow_where_the_last_doesn't,_if_ten_or_more": {"100 °C": 17, "225 °C": 70}, "C left in broken ligands by its first dose": [0, 0, 0, 0, 0, 0, 0], "at_225_°C_where_the_cycles_give_no_growth": {"most_limiting_step": "NH2* + H* → NH3*, in the dose and purge of H2. Its barrier on the bare face is 1.41 eV. Made ten times faster both ways, it raises the growth a few cycles later from 0.15 to 0.52, the most of 26 tried that pile up no residue. Over the last 20 of 200 more cycles the mean growth is 0.52 with that haste, and 0.15 without."}}, "optB88-vdW": {"outcomes": {"50 to 250 °C": "no growth of CoAl, with solid AlN favoured", "275 to 400 °C": "self-limited growth, with solid AlN favoured", "425 to 650 °C": "self-limited growth"}, "°C": [100, 150, 200, 250, 300, 350, 400], "Co in a cycle": [0, 0.0095, 0.048, 0.084, 0.4, 1.8, 5.6], "Al in a cycle": [0, 0.0094, 0.048, 0.084, 0.4, 1.8, 5.6], "Co from the precursor alone, with no sink for its carbon": [0, 0, 0, 0, 0, 0, 0], "Co from the precursor alone, if its residues can form solids, and its carbon graphite, with no barrier": [0, 0, 0, 0, 0, 0, 0], "still_changing_in_the_last_cycle": "50 and 175 °C", "where_the_layer_swings_from_cycle_to_cycle_so_that_the_last_ones'_mean_is_given": "275 °C", "C left in broken ligands by its first dose": [0, 0, 0, 0, 0, 0, 0], "at_250_°C_where_the_cycles_give_no_growth": {"left_on_each_nm2": {"N*": 11, "Al*": 6.8, "AlCl*": 5.0, "Al(CH3)*": 2.5}, "most_limiting_step": "NH2* + H* → NH3*, in the dose and purge of H2. Its barrier on the bare face is 1.37 eV. Made ten times faster both ways, it raises the growth a few cycles later from 0.084 to 0.25, the most of 22 tried that pile up no residue. Over the last 20 of 200 more cycles the mean growth is 0.31 with that haste, and 0.084 without."}}, "RPBE": {"outcomes": {"50 to 175 °C": "no growth of CoAl, with solid AlN favoured", "200 to 325 °C": "self-limited growth, with solid AlN favoured", "350 to 650 °C": "self-limited growth"}, "°C": [100, 150, 200, 250, 300, 350, 400], "Co in a cycle": [0, 0.057, 0.19, 1.0, 2.1, 4.8, 6.4], "Al in a cycle": [0, 0.0095, 0.19, 1.0, 2.1, 4.8, 6.5], "Co from the precursor alone, with no sink for its carbon": [0, 0.035, 0.045, 0.053, 0.044, 0.041, 0.019], "Co from the precursor alone, if its residues can form solids, and its carbon graphite, with no barrier": [0, 0, 0.008, 0.037, 0.041, 0.04, 0.019], "still_changing_in_the_last_cycle": "175 °C", "earlier_cycles_that_did_grow_where_the_last_doesn't,_if_ten_or_more": {"50 °C": 11}, "C left in broken ligands by its first dose": [0, 0, 0, 0, 0, 0, 0], "at_175_°C_where_the_cycles_give_no_growth": {"left_on_each_nm2": {"NH*": 8.2, "Al(CH3)*": 6.5, "O*": 0.55}, "most_limiting_step": "Co(CO)3(NO)* → Co(CO)2(NO)* + CO*, in the dose and purge of Co(CO)3(NO). Its barrier on the bare face is 0.00 eV. Made ten times faster both ways, it raises the growth a few cycles later from 0.067 to 0.31, the most of 30 tried that pile up no residue. Over the last 20 of 200 more cycles the mean growth is 0.3 with that haste, and 0.061 without."}}, "rev-vdW-DF2, if every adsorbate crowds every other": {"50 to 275 °C": "no growth of CoAl, with solid AlN favoured", "300 °C": "self-limited growth, off the film's composition, with solid AlN favoured", "325 °C": "self-limited growth, off the film's composition, with solid Al2O3 favoured", "350 to 400 °C": "self-limited growth, with solid AlN favoured", "425 to 500 °C": "self-limited growth", "525 to 650 °C": "self-limited growth, off the film's composition, with solid Al2O3 favoured"}, "rev-vdW-DF2, if a metal atom can join or leave the film with one halogen, as at a kink": {"50 to 175 °C": "no growth of CoAl, with solid AlN favoured", "200 to 400 °C": "self-limited growth, with solid AlN favoured", "425 to 625 °C": "self-limited growth", "650 °C": "self-limited growth, off the film's composition"}}, "one_simulated_cycle": {"about": "Cycle 22 of rev-vdW-DF2's simulation at 300 °C, on each nm². Only the largest amounts are given.", "doses": [{"dose": "Co(CO)3(NO)", "gases_given_off_less_taken_up": {"CO(g)": 4.9, "Co(CO)3(NO)(g)": -1.6, "N2(g)": 0.23, "H2(g)": 0.088, "AlCl3(g)": 0.015, "NO(g)": 0.012}, "left_after_its_purge": {"N*": 10, "AlCl*": 7.8, "Al*": 6.9, "O*": 1.6}, "change_in_solids": {"CoAl(s)": 1.6}}, {"dose": "Al(CH3)2Cl", "gases_given_off_less_taken_up": {"H2(g)": 6.3, "Al(CH3)2Cl(g)": -2.5, "CO(g)": 1.6, "C2H2(g)": 1.1, "AlCl3(g)": 0.79, "HCN(g)": 0.09, "N2(g)": 0.035}, "left_after_its_purge": {"N*": 9.9, "Al*": 8.5, "AlCl*": 7.9, "C2*": 0.55}, "change_in_solids": {}}, {"dose": "H2", "gases_given_off_less_taken_up": {"H2(g)": -2.7, "NH3(g)": 1.0, "C2H4(g)": 0.57, "AlCl3(g)": 0.011}, "left_after_its_purge": {"N*": 8.8, "Al*": 8.5, "AlCl*": 7.9, "NH*": 0.12, "H*": 0.072}, "change_in_solids": {}}]}, "simulated_window_up_to_400_°C": {"rev-vdW-DF2": "none", "r²SCAN+rVV10": "none", "optB88-vdW": "none", "RPBE": "350 to 400 °C", "agreement": "The functionals disagree on whether there is one.", "rev-vdW-DF2, if every adsorbate crowds every other": "none", "rev-vdW-DF2, if a metal atom can join or leave the film with one halogen, as at a kink": "none", "what the precursor's own deposition leaves of each window if its carbon can also become graphite with no barrier": {"RPBE": "350 to 400 °C"}, "self-limited growth, without the window's other conditions": {"rev-vdW-DF2": "200 to 400 °C", "r²SCAN+rVV10": "250 to 400 °C", "optB88-vdW": "275 to 400 °C", "RPBE": "200 to 400 °C"}}}